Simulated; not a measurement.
{"formula": "CrNi9Sb2", "space_group": "P4/mmm", "property": "Mössbauer parameters", "of": {"nucleus": "121Sb"}, "method": {"name": "r²SCAN", "program": "dft", "known_error": "In our tests its isomer shifts missed 16 measured ones by 0.5 mm/s on average, and its quadrupole couplings missed 83 measured ones of various elements, three of them Sb's, by 10% in the median."}, "notes": ["The parameters are for atoms at rest. Velocities are for the γ ray of 37.13 keV. The coupling is eQVzz, for the ground level's tabulated quadrupole moment Q of −543 mb (Stone, IAEA, INDC(NDS)-0833, 2021).", "The hyperfine field rests on the calculated magnetic order, leaves out its orbital and dipolar parts, and isn't given as a value. At Sb in Pd₂MnSb it was 15% too large (Phys. Rev. C 13, OSTI 7362589).", "The isomer shift is against InSb, from the density at the nucleus by a straight line that is fitted to the measured shifts of 16 sites. In our tests that line put InSb itself at +0.47 mm/s, and not at zero. How well it ranks similar crystals hasn't been tested.", "Spin–orbit coupling is left out, which can move the gradients at and beside Sb. In our tests it moved some heavy elements' by next to nothing, and Bi's in Bi₂Se₃ by over half.", "The gradients are those of the magnetic state, whose order, uneven filling of the orbitals or slight distortion can give a site a gradient or an asymmetry that the structure's symmetry forbids.", "The remaining notes are on the crystal's structure and ground state.", "r²SCAN puts the magnetic metals Cr, Fe and Co too low in energy beside many of their compounds, so one that has been made can seem unstable, most of all where that element is among its competing phases.", "r²SCAN can give a metal moments that are too large, or that the real one lacks, and can choose the wrong order."], "structure": {"cell": {"a": 3.65, "c": 10.864}, "sites": [["Cr", "1a", 0, 0, 0], ["Ni", "1c", 0.5, 0.5, 0], ["Ni", "2e", 0, 0.5, 0.5], ["Ni", "2h", 0.5, 0.5, 0.3317], ["Ni", "4i", 0, 0.5, 0.1564], ["Sb", "2g", 0, 0, 0.3258]], "relaxed_in": "r²SCAN", "starting_structure": "a calculated one from the Alexandria database"}, "values": {"sites": {"Sb": {"isomer_shift_mm_per_s": 3.06, "quadrupole_coupling_mm_per_s": -0.56, "Vzz_1e21_V_per_m2": 1.28, "asymmetry": 0, "Vzz_axis": "along c", "contact_hyperfine_field_T": null}}}, "ground_state": {"method": "r²SCAN", "program": "dft", "energy_above_hull_meV_per_atom": 37, "magnetic_order": "ferromagnetic"}, "notes_on_the_results": {"notes": ["At Sb the calculation gives a contact hyperfine field of −0.1 T, counted as positive along the crystal's net spin moment.", "By Löwdin's projections, Sb's valence shell holds 1.61 s and 3.63 p electrons, of which the p orbital along the axis of Vzz holds 1.21 electrons, and the two across it 1.21 each on average. These counts move charge from anions to cations, so they compare only between sites with like neighbours, and to about 0.03 electron. In our tests an imbalance of under 0.2 electron followed the gradient poorly. In a few test crystals an s electron was worth about −19 mm/s of shift, and a p electron +1."]}, "run_times": {"this_property": ["r²SCAN single point with electric field gradients, 2 runs (12 atoms, spin-polarised): 37 s (588 k-points) and 71 s (1,296 k-points) on 16 vCPUs (AMD EPYC).", "r²SCAN single point (12 atoms, 784 k-points, spin-polarised): 84 s on 16 vCPUs (AMD EPYC).", "Together these used 51 vCPU-minutes."]}}